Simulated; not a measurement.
{"formula": "CoNi7", "space_group": "Fm-3m", "property": "electric field gradients and quadrupole couplings", "method": {"name": "r²SCAN", "program": "our DFT code", "known_error": "In our tests on 74 crystals, none a known magnet or with a U, 83 quadrupole couplings lay typically 10% from the measured ones, but small ones can be far off, and in four salts with nearly degenerate d orbitals Fe's Mössbauer splittings were mostly 1.6 to 3 times too large."}, "notes": ["The gradients are for atoms at rest. Vzz is the tensor's principal value of largest size. A coupling is the size of eQVzz/h, for the isotope's tabulated quadrupole moment Q (Stone, IAEA, INDC(NDS)-0833, 2021). A site's number counts its element's sites in the structure's order.", "The gradients are those of the magnetic state, whose order, uneven filling of the orbitals or slight distortion can give a site a gradient or an asymmetry that the structure's symmetry forbids. Where it makes a site's atoms differ, the largest is given. An NQR line leaves out the hyperfine field of that order, which would split it.", "The remaining notes are on the crystal's structure and ground state.", "r²SCAN puts the magnetic metals Cr, Fe and Co too low in energy beside many of their compounds, so one that has been made can seem unstable, most of all where that element is among its competing phases.", "r²SCAN can give a metal moments that are too large, or that the real one lacks, and can choose the wrong order."], "caution": "Some of these results are doubtful; see the notes after them.", "structure": {"cell": {"a": 6.967}, "sites": [["Co", "4a", 0, 0, 0], ["Ni", "4b", 0.5, 0.5, 0.5], ["Ni", "24d", 0, 0.25, 0.25]], "relaxed_in": "r²SCAN", "starting_structure": "a calculated one from the Alexandria database"}, "values": {"sites": {"Co": {"Vzz_1e21_V_per_m2": 0.0}, "Ni1": {"Vzz_1e21_V_per_m2": 0.0}, "Ni2": {"Vzz_1e21_V_per_m2": -1.67, "asymmetry": 0.01, "Vzz_axis": "along ⟨110⟩ (towards a neighbouring Ni)", "isotope": "61Ni", "quadrupole_coupling_size_MHz": 6.55, "highest_NQR_line_MHz": 3.27}}}, "ground_state": {"method": "r²SCAN", "program": "our DFT code", "energy_above_hull_meV_per_atom": 11, "magnetic_order": "ferromagnetic"}, "notes_on_the_results": {"notes": ["By Löwdin's projections, Ni2's d orbitals hold 8.80 electrons, and dxy + dx²−y² − (dxz + dyz)/2 − dz² is −0.06, with z along the axis of Vzz. These counts move charge from anions to cations, so they compare only between sites with like neighbours, and to about 0.03 electron. A positive imbalance makes Vzz more positive, but uneven p orbitals, which aren't counted, often outweigh it.", "The gradient at Ni2 is less sure than the known error says. In our repeats of gradients over 0.3 × 10²¹ V/m² that passed our other checks, our DFT code's and VASP's sizes differed by over a quarter at 17 of 48 sites of Ni and 12 of 44 of Ir, against 4% of all others."]}, "run_times": {"this_property": ["Our DFT code, r²SCAN single point with electric field gradients, 2 runs (8 atoms, spin-polarised): 79 s (13×13×13 k-mesh) and 3.0 min (17×17×17 k-mesh) on 16 vCPUs (AMD EPYC).", "Our DFT code, r²SCAN single point with electric field gradients, with its SCF unconverged, 2 runs (8 atoms, 13×13×13 k-mesh, spin-polarised): 3.2 to 6.4 min each on 4 vCPUs (AMD EPYC).", "Our DFT code, r²SCAN single point (8 atoms, 1,024 k-points, spin-polarised): 3.4 min on 4 vCPUs (AMD EPYC).", "Together these used 2.0 vCPU-hours."]}}